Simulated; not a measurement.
{"formula": "Li2MnSn3O8", "space_group": "R-3m", "property": "magnetic ground state among collinear orders", "method": {"name": "r²SCAN+U (U = 1.7 eV on Mn)", "program": "dft", "known_error": "On oxides and halides with a U in our tests, it told rightly whether a magnet has a net moment or is an antiferromagnet in 158 of 184, missed measured ordered moments by 0.3 μB on average, and gave an order to 10 of 11 that really have none. Its competing phases and elements may have used any of our builds. Put on one zero, their energies agreed within 0.13 meV per atom in nine of ten, but about one magnetic run in fifty ended in another state."}, "notes": ["The moments are spins alone, and a site's is that within a sphere whose radius is about 0.4 of its atom's shortest bond.", "The values with spin–orbit coupling rest on a further run, with no atom moved and the spins started along c. All the others leave it out.", "In our tests on oxides of divalent Mn or Ni, the gap in r²SCAN with a U was mostly too narrow, by up to 1.8 eV."], "caution": "Some of these results are doubtful; see the notes after them.", "structure": {"cell": {"a": 6.242, "c": 15.41}, "sites": [["Li", "6c", 0, 0, 0.3853], ["Mn", "3a", 0, 0, 0], ["Sn", "9d", 0.5, 0, 0.5], ["O", "6c", 0, 0, 0.24], ["O", "18h", 0.1533, 0.8467, 0.0935]], "relaxed_in": "r²SCAN+U (U = 1.7 eV on Mn)", "starting_structure": "a calculated one, made by putting other elements into a structure from the Materials Project or the Crystallography Open Database and relaxing it with the learned potential PET-OMat"}, "values": {"magnetic_order": "antiferromagnetic", "kind_of_order_is_decided_in_this_method": true, "net_moment_μB_per_formula_unit": 0.0, "site_moments_μB": {"Mn": [4.27, -4.27]}, "with_spin_orbit": {"sizes_of_spin_moments_μB": {"Mn": 4.27}}, "without_it_on_the_same_k_points": {"sizes_of_spin_moments_μB": {"Mn": 4.27}}, "list_of_orders": [{"order": "the ground state's order (spins opposed in none of the Mn–Mn pairs at 6.24 Å and all at 6.27 Å)", "energy_meV_per_magnetic_atom": -3.4}, {"order": "spins opposed in 2/3 of the Mn–Mn pairs at 6.24 Å and 2/3 at 6.27 Å", "energy_meV_per_magnetic_atom": -2.6}, {"order": "spins opposed in 2/3 of the Mn–Mn pairs at 6.24 Å and 1/3 at 6.27 Å", "energy_meV_per_magnetic_atom": -1.4}, {"order": "parallel spins", "energy_meV_per_magnetic_atom": 0}]}, "ground_state": {"method": "r²SCAN+U", "program": "dft", "energy_above_hull_meV_per_atom": 28}, "notes_on_the_results": {"notes": ["By their coarse meshes of k-points, the list's energies can be several meV off.", "Spins are parallel out to 6.24 Å, and opposed in all of the Mn–Mn pairs at 6.27 Å and in all at 8.85 Å. The spins form alternating (001) layers, 5.1 Å apart. With its spins parallel, the net moment is 5.00 μB per formula unit, which counts the spin outside the spheres too.", "This is the lowest state found from four collinear starts. The list's distances and energies, per Mn, are from rougher runs with fewer k-points, on the structure relaxed from parallel spins. With the full k-points, and relaxed only where that promised a gain, this state lies 3.4 meV per Mn below parallel spins. Relaxing this order promised next to no gain, so its structure is the one to which the parallel start relaxed."]}}